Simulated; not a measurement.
{"material": "amorphous B₄₆Si₄₀C₁₄ at 2.492 g/cm³", "nominal_atomic_percent": {"B": 46.0, "C": 14.0, "Si": 40.0}, "how_its_cells_were_made": "Learned potentials (NEPs) cooled 6 melts of about 100 atoms (starting temperature 2900 to 3400 K) at 6.3 to 110 K/ps, at the stated density. Of several coolings of each, the amorphous one of lowest energy was annealed by the learned potential PET-MAD. The amorphous ones were 5 from NEP89 and 1 from the NEP fitted to PBEsol. VASP, in r²SCAN+rVV10 without spin, then relaxed each glass's atoms at 0 K. Springs hindered gas molecules from forming while it was hot. The density is an input. So fast a quench leaves far more dangling bonds than a real film has, and the composition may really crystallise or unmix.", "cell": "Number 5 of 6. One cell's values scatter about the glass's.", "atoms_in_the_cell": {"B": 46, "C": 14, "Si": 40}, "structure": {"method": "A learned potential's quench, last relaxed in r²SCAN+rVV10 by our DFT code.", "cubic_cell_side_angstrom": 10.603, "positions_angstrom": {"B": [[7.1, 4.51, 5.9], [8.35, 3.69, 4.99], [3.33, 7.99, 7.93], [1.78, 10.53, 10.32], [3.31, 3.14, 3.02], [5.45, 2.22, 9.49], [2.38, 7.03, 4.34], [5.81, 9.18, 8.4], [1.77, 2.46, 4.43], [5.11, 6.05, 7.72], [2.94, 9.55, 8.64], [5.05, 7.74, 7.75], [5.33, 10.57, 7.36], [8.21, 1.2, 8.19], [4.14, 5.46, 6.43], [4.26, 9.96, 6.1], [6.97, 1.76, 4.88], [1.14, 8.0, 3.47], [9.75, 4.79, 5.08], [4.11, 8.18, 6.31], [9.57, 2.49, 8.07], [0.37, 0.61, 9.47], [0.61, 1.72, 8.15], [5.65, 9.0, 6.62], [10.49, 2.41, 9.61], [10.14, 7.91, 4.27], [4.57, 10.36, 8.99], [2.84, 9.26, 6.86], [3.56, 0.18, 7.54], [8.5, 0.39, 9.7], [5.75, 2.24, 2.51], [5.09, 0.09, 3.63], [9.83, 1.08, 10.59], [5.4, 3.21, 8.14], [0.41, 3.92, 10.21], [8.71, 2.14, 9.61], [5.66, 4.47, 6.91], [9.31, 6.26, 4.13], [1.06, 7.87, 5.24], [4.36, 8.61, 9.18], [3.67, 2.98, 9.25], [3.88, 6.83, 5.16], [10.4, 6.93, 2.85], [6.08, 4.98, 8.56], [1.25, 9.44, 9.24], [4.32, 1.53, 4.58]], "C": [[5.2, 9.95, 2.26], [3.37, 2.74, 4.5], [1.78, 9.34, 2.89], [6.95, 1.96, 1.58], [1.48, 9.19, 6.04], [2.4, 0.58, 0.94], [7.71, 10.1, 0.18], [1.0, 1.14, 4.07], [5.74, 1.56, 3.94], [4.37, 2.87, 1.93], [3.92, 0.05, 4.7], [9.86, 0.76, 1.57], [8.42, 2.23, 4.29], [5.04, 0.82, 10.12]], "Si": [[9.76, 7.74, 1.08], [6.2, 0.31, 0.87], [7.47, 8.86, 9.43], [2.36, 4.41, 9.7], [8.66, 2.08, 2.34], [3.61, 3.49, 6.21], [8.78, 7.95, 7.5], [8.82, 9.79, 1.68], [7.28, 6.25, 4.76], [10.14, 6.62, 6.02], [7.09, 2.91, 10.55], [8.02, 5.74, 8.23], [9.03, 4.12, 6.94], [9.78, 0.96, 4.72], [2.14, 5.8, 5.93], [4.64, 4.79, 1.63], [2.67, 6.17, 0.64], [8.85, 5.74, 2.19], [0.97, 0.43, 2.28], [2.07, 10.26, 4.55], [2.8, 6.06, 8.09], [3.28, 9.62, 1.72], [6.56, 1.51, 7.06], [4.08, 7.91, 0.38], [7.4, 7.09, 0.68], [2.63, 2.0, 7.79], [5.66, 8.08, 2.06], [9.77, 0.76, 7.01], [7.31, 8.49, 5.66], [1.36, 3.81, 2.79], [3.72, 1.89, 0.36], [0.82, 7.52, 10.05], [0.92, 4.03, 5.17], [0.28, 9.45, 7.44], [6.31, 5.09, 10.55], [5.19, 6.33, 3.58], [10.05, 3.83, 1.46], [10.09, 5.55, 9.49], [1.66, 6.07, 2.69], [8.82, 9.46, 4.1]]}}, "density": {"method": "It's an input.", "g_per_cm3": 2.49}, "pressure": {"method": "The static pressure at that density, in r²SCAN+rVV10 by our DFT code.", "known_error": "It was within 1.5 GPa of VASP's in 19 films. It depends on the quench, and isn't a prediction of a deposited film's stress.", "gpa": -1.9}, "thermal_conductivity": {"method": "Calculated by the harmonic theory of Allen and Feldman, in r²SCAN+rVV10 without spin, by our plane-wave PAW DFT code. That relaxed the cell's atoms again at its volume, to 0.003 eV/Å, and found its force constants by perturbation theory, at 500 eV and the k-point (¼, ¼, ¼). They were interpolated to 4×4×4 wavevectors. The long-ranged forces of the Born charges are left out in this cell, where the filled and empty levels at that k-point, which may be a defect's, lie within 0.5 eV, and the levels there are smeared by 0.05 eV. A mode's diffusivity sums its couplings to the others by the heat flux, and we gave that sum's delta function a Gaussian's standard deviation of 1.6 meV, which is four spacings of the lower half of the modes. The modes have Bose–Einstein statistics, and the structure is frozen at every temperature. Anharmonicity, the long free paths of sound waves, any electrons' heat and a film's interfaces are left out.", "known_error": "It failed its check, and can read far too low. For 17 films of silicon nitride, silicon and carbon at room temperature, it gave a median 0.7 of the measured value, and 0.4 to 1.0 for eight in ten. It told them apart no better than one constant does. Hydrogenated silicon came out at a third of the measured value, and a bulk diamond-like carbon at under a tenth. Three carbon films read 0.8 to 1.5 at room temperature, and 0.4 to 0.9 at 100 K.", "cautions": ["Some of these results are doubtful; see the notes after them."], "at_300_k_w_per_m_k": 0.882, "along_x_y_and_z_at_300_k_w_per_m_k": [0.909, 0.856, 0.881], "by_temperature_w_per_m_k": {"100 K": 0.402, "150 K": 0.598, "200 K": 0.732, "250 K": 0.821, "300 K": 0.882, "400 K": 0.955, "500 K": 0.995, "600 K": 1.02}, "notes_on_the_results": {"cautions": ["In this cell, halving or doubling the Gaussian changes the value at 100 K by 15%."]}}, "run_times": ["r²SCAN+rVV10 relaxation, perturbation theory and Allen–Feldman sums in our DFT code (100 atoms): 444 s on 16 vCPUs (AMD EPYC)."]}